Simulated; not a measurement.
{"formula": "Y2TiPt4Ga3", "space_group": "P-4m2", "property": "electric field gradients and quadrupole couplings", "method": {"name": "r²SCAN", "program": "dft", "known_error": "These runs use the DFT code's usual PAW data, as the ground state did."}, "notes": ["The gradients are for atoms at rest. Vzz is the tensor's principal value of largest size. A coupling is the size of eQVzz/h, for the isotope's tabulated quadrupole moment Q (Stone, IAEA, INDC(NDS)-0833, 2021). A site's number counts its element's sites in the structure's order.", "Spin–orbit coupling is left out, which can move the gradients at and beside Pt. In our tests it moved some heavy elements' by next to nothing, and Bi's in Bi₂Se₃ by over half.", "The gradients are those of the magnetic state, whose order, uneven filling of the orbitals or slight distortion can give a site a gradient or an asymmetry that the structure's symmetry forbids. Where it makes a site's atoms differ, the largest is given. An NQR line leaves out the hyperfine field of that order, which would split it."], "caution": "Some of these results are doubtful; see the notes after them.", "values": {"sites": {"Y": {"Vzz_1e21_V_per_m2": 3.85, "asymmetry": 0.62}, "Ti": {"Vzz_1e21_V_per_m2": 0.32, "asymmetry": 0.0, "isotope": "49Ti", "quadrupole_coupling_size_MHz": 1.92, "highest_NQR_line_MHz": 0.411}, "Pt1": {"Vzz_1e21_V_per_m2": 3.39, "asymmetry": 0.0, "Vzz_axis": "along c"}, "Pt2": {"Vzz_1e21_V_per_m2": 4.3, "asymmetry": 0.0, "Vzz_axis": "along c"}, "Pt3": {"Vzz_1e21_V_per_m2": 26.8, "asymmetry": 0.08, "Vzz_axis": "at right angles to c"}, "Ga1": {"Vzz_1e21_V_per_m2": 1.99, "asymmetry": 0.0, "isotope": "69Ga", "quadrupole_coupling_size_MHz": 8.24, "highest_NQR_line_MHz": 4.12}, "Ga2": {"Vzz_1e21_V_per_m2": -5.3, "asymmetry": 0.18, "isotope": "69Ga", "quadrupole_coupling_size_MHz": 21.9, "highest_NQR_line_MHz": 11.0}}}, "structure": {"cell": {"a": 4.068, "c": 11.109}, "sites": [["Y", "2g", 0, 0.5, 0.2578], ["Ti", "1a", 0, 0, 0], ["Pt", "1c", 0.5, 0.5, 0.5], ["Pt", "1d", 0, 0, 0.5], ["Pt", "2g", 0, 0.5, 0.8562], ["Ga", "1b", 0.5, 0.5, 0], ["Ga", "2g", 0, 0.5, 0.6341]], "relaxed_in": "r²SCAN", "starting_structure": "a calculated one from the Alexandria database"}, "ground_state": {"method": "r²SCAN", "program": "dft", "energy_above_hull_meV_per_atom": 54, "magnetic_order": "ferromagnetic", "kind_of_order_is_decided_in_this_method": false}, "notes_on_the_results": {"notes": ["By Löwdin's projections in the DFT code, Pt1's d orbitals hold 8.96 electrons, and dxy + dx²−y² − (dxz + dyz)/2 − dz² is −0.06, with z along the axis of Vzz; Pt2's d orbitals hold 8.97 electrons, and dxy + dx²−y² − (dxz + dyz)/2 − dz² is −0.05, with z along the axis of Vzz; Pt3's d orbitals hold 8.94 electrons, and dxy + dx²−y² − (dxz + dyz)/2 − dz² is +0.02, with z along the axis of Vzz. These counts move charge from anions to cations, so they compare only between sites with like neighbours, and to about 0.03 electron. A positive imbalance makes Vzz more positive, but uneven p orbitals, which aren't counted, often outweigh it.", "The gradient at Pt1, Pt2 and Pt3 is what is left of large parts that cancel.", "At Y, Ti, Ga1 and Ga2, a coarser mesh of k-points may change the gradient by up to a quarter, or by 0.04 × 10²¹ V/m² where it is small.", "We haven't compared a gradient at Pt1, Pt2 and Pt3 with measurement, so the known error doesn't cover it.", "The remaining notes are on the crystal's structure and ground state.", "The magnetic order is undecided, since the lowest states are too close to rank with confidence. DFT often gives a metal weak moments that the real one lacks, so this one's may not be real.", "Spin–orbit coupling takes the ground state's largest spin moment from 0.30 to 0.19 μB."]}, "run_times": {"this_property": ["r²SCAN single point with electric field gradients (10 atoms, 2,250 k-points, spin-polarised): 3.7 min on 16 vCPUs (Intel Xeon).", "r²SCAN single point with electric field gradients on a coarser k-mesh as a check (10 atoms, 968 k-points, spin-polarised): 4.4 min on 4 vCPUs (Intel Xeon).", "r²SCAN single point (10 atoms, 576 k-points, spin-polarised): 90 s on 16 vCPUs (AMD EPYC).", "Together these used 1.7 vCPU-hours."]}}